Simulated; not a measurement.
{"formula": "CoFe2(PO4)3", "space_group": "R-3c", "property": "magnetic ground state among collinear orders", "method": {"name": "r²SCAN+U (U = 2.3 eV on Co and 2.5 eV on Fe)", "program": "dft", "known_error": "On oxides and halides with a U in our tests, it told rightly whether a magnet has a net moment or is an antiferromagnet in 158 of 184, missed measured ordered moments by 0.3 μB on average, and gave an order to 10 of 11 that really have none. Its competing phases and elements may have used any of our builds. Put on one zero, their energies agreed within 0.13 meV per atom in nine of ten, but about one magnetic run in fifty ended in another state."}, "notes": ["The moments are spins alone, and a site's is that within a sphere whose radius is about 0.4 of its atom's shortest bond.", "A label such as O1 counts that element's sites, in the structure's order.", "In our tests on oxides, the gap in r²SCAN with a U missed measured ones by 0.5 eV on average, and was about as often too wide as too narrow."], "caution": "Some of these results are doubtful; see the notes after them.", "values": {"magnetic_order": "antiferromagnetic", "kind_of_order_is_decided_in_this_method": false, "net_moment_μB_per_formula_unit": 0.0, "site_moments_μB": {"Co": [3.05, -3.05], "Fe": [3.96, -3.96], "O1": [0.03, -0.03], "O2": [0.08, -0.08]}, "list_of_orders": [{"order": "parallel spins", "energy_meV_per_magnetic_atom": 0}, {"order": "spins opposed in half of the Co–Fe pairs at 2.96 Å and none of the Fe–Fe pairs at 4.33 Å", "energy_meV_per_magnetic_atom": 0.8}, {"order": "Co opposed to Fe (spins opposed in all of the Co–Fe pairs at 2.96 Å and none of the Fe–Fe pairs at 4.33 Å)", "energy_meV_per_magnetic_atom": 1.1}, {"order": "the ground state's order (spins opposed in all of the Co–Fe pairs at 2.96 Å and all of the Fe–Fe pairs at 4.33 Å)", "energy_meV_per_magnetic_atom": 10.0}]}, "structure": {"cell": {"a": 8.566, "c": 20.042}, "sites": [["Co", "6b", 0, 0, 0], ["Fe", "12c", 0, 0, 0.1457], ["P", "18e", 0.2983, 0, 0.25], ["O", "36f", 0.0099, 0.177, 0.9285], ["O", "36f", 0.0128, 0.2053, 0.3121]], "relaxed_in": "r²SCAN+U (U = 2.3 eV on Co and 2.5 eV on Fe)", "starting_structure": "a calculated one from the Alexandria database"}, "ground_state": {"method": "r²SCAN+U", "program": "dft", "energy_above_hull_meV_per_atom": 60}, "notes_on_the_results": {"notes": ["By their coarse meshes of k-points, the list's energies can be several meV off.", "The magnetic order is undecided, since the runs disagree on how the lowest states rank. One of them has a net moment of 9.1 μB per formula unit, and the values are for another. Spins are opposed in all of the Co–Fe pairs at 2.92 Å and in all of the Fe–Fe pairs at 4.18 Å. The spins form alternating (101) layers, 1.0 to 1.5 Å apart.", "This is the lowest state found from 20 collinear starts. The list's distances and energies, per Co or Fe atom, are from rougher runs with fewer k-points, on the structure relaxed from parallel spins. With the two compared states relaxed and with the full k-points, this state lies 23 meV per Co or Fe atom below parallel spins. The list leaves out further states, from +7.3 up.", "This order ends lower than in the list, after a relaxation that strains the crystal by up to 2.2% and shifts atoms by up to 0.09 Å.", "The electrons with a U may settle in several states, and this is the lowest that a search found in this cell. A run that starts from free atoms' orbitals, with high parallel spins, ends instead in a metal. That lies 17 meV per atom above the lowest state that a search of the orbitals finds, with both on a starting guess that a learned potential had relaxed and DFT hadn't."]}}